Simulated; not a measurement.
{"formula": "CsKSnO3", "space_group": "Cmcm", "property": "refractive index and optical absorption", "method": {"name": "r²SCAN by independent particles, moved to HSE06's gap, without excitons, local fields, phonons or spin–orbit coupling", "program": "dft", "known_error": "In our tests on 54 crystals with direct gaps over 1.2 eV, it missed the refractive index measured below the gap by 3% on average, while Abbe numbers were about a quarter too high, and absorption near the edge was often only half the measured."}, "notes": ["The onsets share the error of HSE06's gap. In our tests on 31 oxides and halides of Zn, Cd, Ga, In, Ge, Sn or Sb, HSE06's gap was nearly always narrower than the measured one, by 0.55 eV on average.", "The remaining notes are on the crystal's structure and ground state.", "The gap in r²SCAN is typically 20 to 30% too narrow, by our tests."], "structure": {"cell": {"a": 6.476, "b": 12.47, "c": 5.894}, "sites": [["Cs", "4c", 0, 0.2408, 0.25], ["K", "4c", 0, 0.9137, 0.25], ["Sn", "4c", 0, 0.5498, 0.25], ["O", "4c", 0, 0.7056, 0.25], ["O", "8e", 0.2961, 0, 0]], "relaxed_in": "r²SCAN", "starting_structure": "a calculated one, made by putting other elements into a structure from the Materials Project or the Crystallography Open Database and relaxing it with the learned potential PET-OMat"}, "values": {"refractive_index_at_long_wavelengths": 1.75, "electronic_permittivity": 3.06, "refractive_index_at_589_nm": 1.78, "refractive_index_at_589_nm_by_polarisation": {"along a": 1.76, "along b": 1.77, "along c": 1.81}, "birefringence_at_long_wavelengths": 0.049, "birefringence_at_589_nm": 0.054, "abbe_number": 33, "onset_of_direct_absorption_at_1_per_μm_eV": 4.26, "onset_above_band_gap_eV": 0.45, "onset_of_direct_absorption_at_10_per_μm_eV": 4.92, "direct_absorption_at_589_nm_per_μm": 0, "efficiency_of_an_ideal_solar_cell_0.5_μm_thick_by_direct_absorption_percent": 0.0}, "ground_state": {"method": "r²SCAN", "program": "dft", "energy_above_hull_meV_per_atom": 7, "magnetic_order": "none"}, "notes_on_the_results": {"notes": ["Every transition is moved up by 0.99 eV, which makes the least direct gap 3.87 eV, as in HSE06. The band gap in HSE06 is 3.81 eV, and without phonons nothing is absorbed between the two.", "The transition across r²SCAN's least direct gap, at Γ, is weak: its Kane energy 2|p|²/m is 0.40 eV, as a mean over polarisations (0.00 along a, 0.00 along b and 1.2 along c). That is summed over the 2 transitions within about 0.03 eV of the lowest. The first transition at that point whose mean Kane energy is 1 eV or more lies 0.85 eV higher.", "Direct absorption that is under 1 per μm, but can still matter in a thick piece, begins at the least direct gap of 3.87 eV.", "Some polarisation reaches 1 per μm at 3.92 eV, and at 4.68 eV all of them do, a spread of 0.77 eV. By axis, it is first reached at 4.29 eV along a, 4.68 eV along b and 3.92 eV along c.", "Up to 11 eV, the mean ε₂, smoothed by 0.1 eV, has peaks of 1.7 at 5.8 eV, 2.4 at 8.3 eV and 2.9 at 10.0 eV.", "The remaining notes are on the crystal's structure and ground state.", "The crystal lies 7 meV per atom above another structure of this formula, one from Alexandria in space group C2/c."]}, "run_times": {"this_property": ["HSE06 single point with band energies (12 atoms, 48 k-points, bands at 3 k-points): 27 s on 16 vCPUs (Intel Xeon).", "r²SCAN single point with independent-particle optics (12 atoms, 96 k-points, 48-point k-mesh for the optics, 97 bands, k·p interpolation between the k-points): 83 s on 4 vCPUs (Intel Xeon).", "r²SCAN single point with independent-particle optics (12 atoms, 96 k-points, 1 k-point for the optics, 23 empty bands): 29 s on 4 vCPUs (Intel Xeon).", "Together these used 15 vCPU-minutes."]}}